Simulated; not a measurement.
{"formula": "LiMo2SbO8", "space_group": "C2/c", "property": "effective masses", "method": {"name": "r²SCAN without spin–orbit coupling or phonons, as the bare bands' conductivity masses, averaged over each edge's carriers at 300 K", "program": "The DFT code and BoltzTraP2 26.3.1"}, "notes": ["A carrier's mass is the harmonic mean over directions.", "The distance to the next band is the least at one k-point, among the states within 0.1 eV of the edge.", "Spin–orbit coupling on its heavy atoms can change the masses markedly.", "Values are capped at 50 mₑ. A heavier mass is only rough, and the interpolation's noise can make it far too light.", "Coordinates of k are in the reciprocal axes of the conventional cell.", "The remaining notes are on the crystal's structure and ground state.", "The gap in r²SCAN is typically 20 to 30% too narrow, by our tests."], "caution": "Some of these results are doubtful; see the notes after them.", "structure": {"cell": {"a": 21.672, "b": 4.943, "c": 5.56, "beta": 100.37}, "sites": [["Li", "4c", 0.25, 0.25, 0], ["Mo", "8f", 0.1387, 0.2481, 0.2825], ["Sb", "4e", 0, 0.69, 0.25], ["O", "8f", 0.0526, 0.4097, 0.1175], ["O", "8f", 0.1048, 0.0454, 0.487], ["O", "8f", 0.1612, 0.4542, 0.9551], ["O", "8f", 0.2102, 0.0931, 0.2811]], "relaxed_in": "r²SCAN", "starting_structure": "a calculated one from the Materials Project"}, "values": {"electron_mass_mₑ": 3.2, "electron_masses_by_direction_mₑ": {"along c": 1.4, "along b": 4.5, "normal to the bc plane": "over 50"}, "electron_density_of_states_mass_mₑ": 6.9, "effective_density_of_conduction_states_at_300_K_per_cm3": 4.5e+20, "conduction_bottom_at": "near k = (0.33, 0.27, 0)", "distance_to_the_next_conduction_band_eV": 0.01, "hole_mass_mₑ": 2.9, "hole_masses_by_direction_mₑ": {"at 3° from c": 1.2, "along b": 8.8, "at 3° from the normal to the bc plane": 12}, "hole_density_of_states_mass_mₑ": 4.5, "effective_density_of_valence_states_at_300_K_per_cm3": 2.4e+20, "valence_top_at": "Γ", "distance_to_the_next_valence_band_eV": 0.87}, "ground_state": {"method": "r²SCAN", "program": "dft", "energy_above_hull_meV_per_atom": 6, "magnetic_order": "none"}, "notes_on_the_results": {"notes": ["Electrons, whose edge lies at a point near k = (0.33, 0.27, 0): 1.45 mₑ along c, 4.53 along b and 58 normal to the bc plane, with a harmonic mean of 3.24. Their density-of-states mass, with all bands and valleys, is 6.89 mₑ. At the edge's own wavevector, the next band lies 0.06 eV higher. Among the states within 0.1 eV of the edge, that vertical distance falls to about 0.01 eV."], "on_the_method": {"known_error": "We have no test on bands as narrow as its electrons', whose masses depend strongly on the functional, and whose real carriers often hop as small polarons, while in our tests the holes' masses of nine semiconductors were 13% off HSE06's."}}, "run_times": {"this_property": ["r²SCAN single point with band energies, 5 runs (24 atoms, 36 k-points): from 8 s (bands at 61 k-points) to 31 s (bands at 262 k-points) on 16 vCPUs (AMD EPYC), summing to 1.9 min.", "r²SCAN single point with band energies (24 atoms, 36 k-points, bands at 2 k-points): 15 s on 4 vCPUs (AMD EPYC).", "BoltzTraP2, band interpolation and Boltzmann transport (24 atoms, 5 bands, 574 irreducible k-points): 9 s on 4 vCPUs (AMD EPYC).", "Together these used 31 vCPU-minutes."]}}